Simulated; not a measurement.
{"formula": "LaPtAu11", "space_group": "C2/m", "property": "plasma frequency and Fermi velocity", "method": {"name": "r²SCAN", "program": "The DFT code and BoltzTraP2 26.3.1", "known_error": "In our tests on 28 metals, its plasma frequencies missed the measured ones by 13% in the median and were mostly too high, most of all in the magnets Fe and FeSn, at 1.7 and 2.6 times the measured."}, "notes": ["BoltzTraP2 interpolated the bands from 5392 irreducible k-points. The sums over the Fermi surface are at 300 K, without spin–orbit coupling. The plasma frequency is Drude's, unscreened. All electrons are taken to have one mean free path λ, which isn't calculated. Correlations that make electrons heavier are left out."], "values": {"plasma_frequency_eV": 4.38, "rms_fermi_velocity_1e5_m_per_s": 7.01, "resistivity_times_mean_free_path_1e-16_ohm_m2": 19.2, "lowest_plasma_frequency_eV": 3.18, "highest_plasma_frequency_eV": 4.91, "resistivity_times_mean_free_path_along_best_axis_1e-16_ohm_m2": 15.6, "resistivity_times_mean_free_path_along_worst_axis_1e-16_ohm_m2": 32.1}, "structure": {"cell": {"a": 5.625, "b": 13.503, "c": 7.061, "beta": 111.8}, "sites": [["La", "2a", 0, 0, 0], ["Pt", "2c", 0, 0, 0.5], ["Au", "2d", 0, 0.5, 0.5], ["Au", "4e", 0.25, 0.25, 0], ["Au", "8j", 0.1085, 0.3928, 0.2155], ["Au", "8j", 0.1593, 0.1711, 0.3498]], "relaxed_in": "r²SCAN", "starting_structure": "a calculated one from the Alexandria database"}, "ground_state": {"method": "r²SCAN", "program": "dft", "energy_above_hull_meV_per_atom": 32, "magnetic_order": "none"}, "notes_on_the_results": {"notes": ["The plasma frequency is 4.91 eV at 5° from c, 4.82 along b and 3.18 at 5° from the normal to the bc plane, with a root mean square of 4.38. On their own k-mesh, these sums have 0.29 states per eV and atom at the Fermi level.", "The resistivity times λ is 15.6 × 10⁻¹⁶ Ω m² at 4° from c, 16.3 along b and 32.1 at 4° from the normal to the bc plane, with a harmonic mean of 19.2."]}, "run_times": {"this_property": ["r²SCAN single point with band energies, 17 runs (13 atoms, 240 k-points): from 15 s (bands at 114 k-points) to 85 s (bands at 745 k-points) on 16 vCPUs, summing to 11 min.", "BoltzTraP2, band interpolation and Boltzmann transport, 4 runs (13 atoms): from 5 s (4 bands, 114 irreducible k-points) to 15 s (5 bands, 1,845 irreducible k-points) on 4 vCPUs (AMD EPYC), summing to 32 s.", "BoltzTraP2, band interpolation and Boltzmann transport (13 atoms, 5 bands, 5,392 irreducible k-points): 67 s on 32 vCPUs (Intel Xeon).", "Together these used 3.6 vCPU-hours."]}}